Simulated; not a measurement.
{"formula": "InVO4", "space_group": "Cmcm", "property": "a first look at the mean thermal expansion and, from orthorhombic up, each axis's", "method": {"name": "quasi-harmonic phonons in a learned potential, starting from the crystal as relaxed in r²SCAN", "program": "the learned potential PET-OMAD", "settings": {"potential": "PET-OMAD"}, "run_in": "PET-OMAD", "by_quantity": ["bulk modulus: PET-OMAD, Reuss's bound at 300 K, on a structure that the potential relaxed and DFT didn't", "Grüneisen parameter: PET-OMAD, quasi-harmonic to first order, on a structure that the potential relaxed and DFT didn't, at 300 K", "heat capacity: PET-OMAD, quasi-harmonic to first order, at constant pressure, on a structure that the potential relaxed and DFT didn't, at 300 K", "linear thermal expansion: PET-OMAD, quasi-harmonic to first order, on a structure that the potential relaxed and DFT didn't, at 300 K; a mean over directions", "mean linear thermal expansion: PET-OMAD, quasi-harmonic to first order, on a structure that the potential relaxed and DFT didn't; a mean over directions"], "in_general": "The potential, not DFT, relaxes the crystal, whose phonons are calculated with it pulled and pushed. Grüneisen's relation gives the expansion, at the volume of 0 K. A potential's phonons can change erratically with strain. Which axis expands most is often wrong. The potential gives the forces and stresses. Our own scripts relax the crystal and take its compliance and force constants by finite differences, phonopy interpolates those, and the scripts sum over the modes.", "caveats": ["In our test PET-OMAD ranked the axes rightly for only 11 of 22 crystals. It leaves out electrons, spins, defects, melting and other changes of phase, and any anharmonicity beyond the modes' shift with strain.", "This first-order formula was chosen here over the full quasi-harmonic one because it matched measured expansions better, and this crystal may have been among those compared."]}, "caution": "Some of these results are doubtful; see the notes after them.", "values": {"mean_linear_thermal_expansion_at_300_K_by_a_learned_potential_in_10⁻⁶/K": 5.0, "mean_linear_thermal_expansion_from_300_to_1000_K_by_a_learned_potential_in_10⁻⁶/K": 6.3, "mean_Grüneisen_parameter_at_300_K_by_a_learned_potential": 0.5, "thermal_pressure_coefficient_at_300_K_by_a_learned_potential_in_MPa/K": 1.13, "Reuss_bulk_modulus_at_300_K_by_a_learned_potential_in_GPa": "75.5 (and 76.7 at 0 K without vibrations)", "heat_capacity_at_constant_pressure_at_300_K_by_a_learned_potential_in_J/(K·mol_of_atoms)": 18.7, "thermal_expansion_along_a_at_300_K_by_a_learned_potential_in_10⁻⁶/K": 1.3, "thermal_expansion_along_b_at_300_K_by_a_learned_potential_in_10⁻⁶/K": 5.3, "thermal_expansion_along_c_at_300_K_by_a_learned_potential_in_10⁻⁶/K": 8.3}, "structure": {"cell": {"a": 5.745, "b": 8.523, "c": 6.645}, "sites": [["In", "4a", 0, 0, 0], ["V", "4c", 0, 0.3599, 0.25], ["O", "8f", 0, 0.248, 0.0458], ["O", "8g", 0.2431, 0.9752, 0.25]], "relaxed_in": "r²SCAN", "starting_structure": "a measured one from the Crystallography Open Database"}, "notes_on_the_results": {"notes": ["Thermal expansion, quasi-harmonic to first order, in the learned potential PET-OMAD, which learned PBEsol. The potential itself relaxed the crystal, to 13.62 Å³ per atom, and every value here is for that structure, which DFT didn't relax. The phonons are on a dense mesh, with the crystal pulled and pushed a little. The axes are those of its cell in Cmcm, with a = 5.73, b = 8.56 and c = 6.66 Å. The values along them are very unsure: the length of our pulls alone can part two equivalent directions by 10 × 10⁻⁶/K, as it did when hcp Zr was treated as orthorhombic. In our test PET-OMAD ranked the axes rightly for only 11 of 22 crystals. It leaves out electrons, spins, defects, melting and other changes of phase, and any anharmonicity beyond the modes' shift with strain.", "At 300 K the mean linear coefficient is 5.0 × 10⁻⁶/K: 1.3 along a, 5.3 along b and 8.3 along c. The mean coefficient is 1.2 at 100 K, 3.6 at 200 K, 5.7 at 400 K, 6.1 at 500 K, 6.6 at 700 K, 6.9 at 1000 K and 7.0 at 1300 K, and averages 6.3 from 300 to 1000 K. The modes and the stiffness are kept as at 0 K, so a real crystal's coefficient usually rises further when hot.", "At 300 K the coefficient is the mean Grüneisen parameter, 0.50, times the heat capacity, 2.26 J/(K cm³), over three times the bulk modulus, 75.8 GPa by Reuss's bound, all at the volume that zero-point motion gives at 0 K. The first two multiply to the thermal pressure coefficient, by which the pressure rises at fixed volume: 1.13 MPa/K.", "The lowest third of the modes, at 138 cm⁻¹ on average and with 42% of their kinetic energy on O, have a Grüneisen parameter of 0.08, and add 0.3 × 10⁻⁶/K to the mean coefficient. For the middle third (311 cm⁻¹, 76% on O) those are 0.75 and 2.8, and for the highest (688 cm⁻¹, 81% on O) 0.93 and 1.9.", "If the cell were held, the thermal pressure would grow by 1.17 along a, 0.93 along b and 1.42 along c, in MPa/K. The compliances that turn that into strain, at the volume of 0 K, are S₁₁ = 7.21, S₂₂ = 12.1, S₃₃ = 9.33, S₁₂ = −3.15, S₁₃ = −2.94 and S₂₃ = −1.62 per TPa.", "Zero-point motion changes the static crystal's volume by +0.68%, and warming to 300 K by a further +0.21%. That takes the bulk modulus from the static crystal's 76.7 GPa to 75.5. The heat capacity at 300 K is 18.7 J/(K·mol of atoms) at constant volume, and 18.7 at constant pressure."], "on_the_method": {"caveats": ["The phonons are on a dense mesh, with the crystal pulled and pushed a little. The axes are those of its cell in Cmcm, with a = 5.73, b = 8.56 and c = 6.66 Å. The values along them are very unsure: the length of our pulls alone can part two equivalent directions by 10 × 10⁻⁶/K, as it did when hcp Zr was treated as orthorhombic."]}}, "run_times": {"this_calculation": ["The learned potential PET-OMAD, relaxation (12 atoms): 10 s on 4 vCPUs (Intel Xeon).", "The learned potential PET-OMAD, relaxation, and quasi-harmonic phonons in supercells (12-atom unit cell): 95 s on 4 vCPUs (Intel Xeon).", "Together these used 7.0 vCPU-minutes."]}}